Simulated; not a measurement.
{"formula": "SrIrZn2Ga", "space_group": "P4/mmm", "property": "Mössbauer parameters", "of": {"nucleus": "193Ir"}, "method": {"name": "r²SCAN", "program": "dft", "known_error": "These runs use's own PAW data, which differ from the ground state's."}, "notes": ["Spin–orbit coupling is left out, which can move the gradients at and beside Ir. In our tests it moved some heavy elements' by next to nothing, and Bi's in Bi₂Se₃ by over half."], "values": {"sites": {"Ir": {"isomer_shift_mm_per_s": 0.66, "quadrupole_splitting_mm_per_s": -0.15}}}, "structure": {"cell": {"a": 4.843, "c": 4.729}, "sites": [["Sr", "1a", 0, 0, 0], ["Ir", "1d", 0.5, 0.5, 0.5], ["Zn", "2e", 0, 0.5, 0.5], ["Ga", "1c", 0.5, 0.5, 0]], "relaxed_in": "r²SCAN", "starting_structure": "a calculated one from the Alexandria database"}, "ground_state": {"method": "r²SCAN", "program": "dft", "energy_above_hull_meV_per_atom": 19, "magnetic_order": "none"}, "notes_on_the_results": {"notes": ["The parameters are for atoms at rest. Velocities are for the γ ray of 73 keV. The splitting has the sign of eQVzz, for the ground level's tabulated quadrupole moment Q of +751 mb (Stone, IAEA, INDC(NDS)-0833, 2021).", "At Ir, a coarser mesh of k-points changes the quadrupole splitting by 0.08 mm/s.", "So its gradient, in 10²¹ V/m², isn't given as a value: Vzz = −0.98 along c (towards a neighbouring Ga) and η = 0.", "By Löwdin's projections in the DFT code, Ir's d orbitals hold 8.35 electrons, and dxy + dx²−y² − (dxz + dyz)/2 − dz² is +0.21, with z along the axis of Vzz. These counts move charge from anions to cations, so they compare only between sites with like neighbours, and to about 0.03 electron. A positive imbalance makes Vzz more positive, but uneven p orbitals, which aren't counted, often outweigh it.", "The isomer shift is against Ir metal, from the density at the nucleus by a straight line that is fitted to the measured shifts of 7 sites. So few sites make the known error itself unsure, and five of them are complex ions, which we calculated in salts of our own choice."]}, "run_times": {"this_property": ["r²SCAN single point with electric field gradients (5 atoms, 3,528 k-points): 60 s on 4 vCPUs (Intel Xeon).", "r²SCAN single point with electric field gradients on a coarser k-mesh as a check (5 atoms, 1,694 k-points): 13 s on 4 vCPUs (Intel Xeon).", "r²SCAN single point (5 atoms, 768 k-points): 13 s on 4 vCPUs (AMD EPYC).", "Together these used 5.7 vCPU-minutes."]}}